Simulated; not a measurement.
{"formula": "SrAl2Te4", "space_group": "Cccm", "property": "electric field gradients and quadrupole couplings", "method": {"name": "r²SCAN+rVV10", "program": "dft", "known_error": "In our tests on 74 crystals, 83 quadrupole couplings of various elements lay typically 10% from the measured ones, and within 25% four times in five, though small ones can be far off."}, "notes": ["The gradients are for atoms at rest. Vzz is the tensor's principal value of largest size. A coupling is the size of eQVzz/h, for the isotope's tabulated quadrupole moment Q (Stone, IAEA, INDC(NDS)-0833, 2021). A site's number counts its element's sites in the structure's order.", "Spin–orbit coupling is left out, which can move the gradients at and beside Te. In our tests it moved some heavy elements' by next to nothing, and Bi's in Bi₂Se₃ by over half.", "The remaining notes are on the crystal's structure and ground state.", "The gap in r²SCAN+rVV10 is typically 20 to 30% too narrow, by our tests.", "With spin–orbit coupling a gap in r²SCAN+rVV10 is usually too narrow, so it needn't be nearer the real one than the gap without."], "structure": {"cell": {"a": 6.726, "b": 11.732, "c": 11.765}, "sites": [["Sr", "4a", 0, 0, 0.25], ["Al", "8l", 0.001, 0.2571, 0], ["Te", "8k", 0.25, 0.25, 0.1723], ["Te", "8l", 0.2391, 0.9221, 0]], "relaxed_in": "r²SCAN+rVV10", "starting_structure": "a calculated one from the Alexandria database"}, "values": {"sites": {"Sr": {"Vzz_1e21_V_per_m2": 2.04, "asymmetry": 0.55, "isotope": "87Sr", "quadrupole_coupling_size_MHz": 15.0, "highest_NQR_line_MHz": 2.44}, "Al": {"Vzz_1e21_V_per_m2": -0.39, "asymmetry": 0.47, "Vzz_axis": "at 33° to its shortest bond (to Te)", "isotope": "27Al", "quadrupole_coupling_size_MHz": 1.37, "highest_NQR_line_MHz": 0.396}, "Te1": {"Vzz_1e21_V_per_m2": -23.7, "asymmetry": 0.44}, "Te2": {"Vzz_1e21_V_per_m2": -23.7, "asymmetry": 0.48}}}, "ground_state": {"method": "r²SCAN+rVV10", "program": "dft", "energy_above_hull_meV_per_atom": 0, "magnetic_order": "none"}, "notes_on_the_results": {"notes": ["By Löwdin's projections, Al's p orbital along the axis of Vzz holds 0.59 electrons, and the two across it 0.61 each on average. These counts move charge from anions to cations, so they compare only between sites with like neighbours, and to about 0.03 electron. In our tests an imbalance of under 0.2 electron followed the gradient poorly."]}, "run_times": {"this_property": ["r²SCAN+rVV10 single point with electric field gradients (14 atoms, 108 k-points): 11 s on 16 vCPUs (AMD EPYC).", "r²SCAN+rVV10 single point (14 atoms, 108 k-points): 14 s on 16 vCPUs (AMD EPYC).", "Together these used 6.7 vCPU-minutes."]}}